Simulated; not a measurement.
{"formula": "Pd8In2S", "space_group": "P4/mmm", "property": "optical response and colour of a metal", "method": {"name": "r²SCAN", "program": "dft", "known_error": "In our tests on 21 metals, its reflectance near 633 nm missed the measured one by 4 percentage points in the median, but by 19 to 28 in copper, TiN and AuAl₂, and in an earlier test by 38 in VN."}, "notes": ["The spectrum is that of independent particles, without local fields or spin–orbit coupling. The free electrons' damping isn't calculated, but taken as 0.1 eV. The transitions between bands are smeared by 0.1 eV, and their lifetimes, which would smooth peaks and dips, are left out.", "A reflectance is a flat surface's at normal incidence, and the colour is that of its mirror reflection in daylight. They and ε are means over polarisations. The film is free-standing and has that mean ε, and the sunlight is AM1.5G. The sphere is far smaller than the wavelength, and a value for a range is a mean over photon energy.", "The lowest plasmon is taken as the first energy at which ε₁ rises through zero with an ε₂ under 2, or under 5 if that zero is sharp."], "structure": {"cell": {"a": 3.987, "c": 10.949}, "sites": [["Pd", "2e", 0, 0.5, 0.5], ["Pd", "2g", 0, 0, 0.3158], ["Pd", "4i", 0, 0.5, 0.1322], ["In", "2h", 0.5, 0.5, 0.3194], ["S", "1a", 0, 0, 0]], "relaxed_in": "r²SCAN", "starting_structure": "a calculated one, made by putting other elements into a structure from the Materials Project or the Crystallography Open Database and relaxing it with the learned potential PET-OMat"}, "values": {"unscreened_plasma_energy_of_free_electrons_eV": 3.03, "least_unscreened_plasma_energy_over_polarisations_eV": 2.73, "polarisation_of_plasmon_and_onset": "across c", "lowest_plasmon_eV": null, "interband_onset_eV": null, "reflectance_percent": {"450 nm": 57, "550 nm": 63, "633 nm": 65, "650 nm": 65}, "permittivity_at_633_nm": {"ε1": -9.1, "ε2": 24}, "interband_ε2": {"0.5 eV": 38, "0.75 eV": 69, "1 eV": 61, "1.25 eV": 45, "1.5 eV": 35, "2 eV": 23, "3 eV": 9.9, "5 eV": 5.6}, "plasmonic_quality_−ε1/ε2_at_633_nm": 0.38, "colour_CIELAB": {"L*": 83, "a*": 0, "b*": 5, "C*": 5}, "sunlight_absorbed_by_an_opaque_piece_percent": 36, "daylight_through_a_10_nm_film_percent": 22, "width_of_hyperbolic_range_eV": 0.0, "absorption_of_a_small_sphere_in_water_um2_per_um3": {"400 to 700 nm": 18, "700 to 1350 nm": 3.6}, "mean_interband_ε2_from_800_to_2500_nm": 52}, "ground_state": {"method": "r²SCAN", "program": "dft", "energy_above_hull_meV_per_atom": 5, "magnetic_order": "none"}, "notes_on_the_results": {"notes": ["The free electrons' plasma energy is 3.03 eV (3.2 across c and 2.7 along c). The plasmon is given for light polarised across c, where the crystal conducts best. That polarisation's ε₁ first rises through zero at 0.38 eV, but with an ε₂ of 51 that is too damped to count as a plasmon. That polarisation has no plasmon up to 24 eV.", "Up to 8 eV, the mean ε₂ of the transitions between bands has a local peak of 68 at 0.8 eV. For light polarised across c, the ε₂ of the transitions between bands is already over 1 at 0.3 eV, the lowest energy that is looked at, so no onset is given.", "The absorption of a small sphere of it in water has no strong, clear peak between 0.5 and 5 eV, but rises to 65 μm² per μm³ by 5 eV. The sphere's plasmon needs ε₁ near −3.5 and a small ε₂.", "From 5.83 eV to 6.21 eV, ε₁ is negative for one polarisation and positive for another, and that is the widest of several such stretches. But to count as hyperbolic it has to be larger in size than ε₂ in both, and no such range is 0.05 eV wide. Within that stretch it comes nearest at 6.06 eV, where ε is 0.43 + 4.5i across c and −0.45 + 4.5i along c."]}, "run_times": {"this_property": ["r²SCAN single point with independent-particle optics (11 atoms, 324 k-points, 162-point k-mesh for the optics, 182 bands, k·p interpolation between the k-points): 2.1 min on 4 vCPUs (AMD EPYC)."]}}